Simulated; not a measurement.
{"formula": "NaZnMoO4(OH)", "space_group": "Pnma", "property": "spin–orbit splittings at the band edges", "method": {"name": "r²SCAN with spin–orbit coupling", "program": "dft", "known_error": "In our tests on 11 semiconductors with no atom heavier than tellurium, r²SCAN's split-off energies were typically 5% under the measured ones (in Carrier and Wei, arXiv:cond-mat/0403409), while its gaps are usually too narrow, and its spin splittings have had only one test against measurement (Sakano et al., arXiv:1205.3005)."}, "notes": ["The bands, and so the gap, were made self-consistent with spin–orbit coupling, with no atom moved.", "The crystal has an inversion, which with time reversal keeps every level twofold, so no band's spins are split.", "Coordinates of k are in the reciprocal axes of the conventional cell.", "The remaining notes are on the crystal's structure and ground state.", "In a wide-gap oxide of Ti, V, Nb, Ta, Mo or W, the gap in r²SCAN is typically 0 to 15% below the measured edge of absorption, by our tests."], "structure": {"cell": {"a": 7.83, "b": 6.124, "c": 9.218}, "sites": [["Na", "4c", 0.1374, 0.25, 0.3123], ["Zn", "4a", 0, 0, 0], ["Mo", "4c", 0.124, 0.25, 0.6709], ["O", "4c", 0.1324, 0.25, 0.0653], ["O", "4c", 0.3151, 0.25, 0.5629], ["O", "4c", 0.4536, 0.25, 0.9517], ["O", "8d", 0.1141, 0.0133, 0.7806], ["H", "4c", 0.2465, 0.25, 0.0229]], "relaxed_in": "r²SCAN", "starting_structure": "a measured one from the Crystallography Open Database"}, "values": {"r²SCAN_gap_without_the_coupling_eV": 3.44, "r²SCAN_gap_with_the_coupling_eV": 3.44, "valence_top_at": "Γ", "conduction_bottom_at": "zone-boundary point k = (0, 0.5, 0)", "valence_spin_splitting_meV": 0, "valence_spin_splitting_coefficient_α_eV_Å": 0, "conduction_spin_splitting_meV": 0, "conduction_spin_splitting_coefficient_α_eV_Å": 0}, "ground_state": {"method": "r²SCAN", "program": "dft", "energy_above_hull_meV_per_atom": 0, "magnetic_order": "none"}, "notes_on_the_results": {"notes": ["Without the coupling, neither edge is a threefold level that lies clear of the other bands, so no split-off energy is given."]}, "run_times": {"this_property": ["r²SCAN+SOC single point with band energies (36 atoms, 24 k-points, with a search for the band edges over many further k-points): 29 s on 16 vCPUs (AMD EPYC)."]}}